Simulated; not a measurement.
{"film": "amorphous In–Ga–Sn oxide (In:Ga:Sn = 1:1:1)", "atoms_in_a_cell": {"In": 19, "Ga": 19, "Sn": 19, "O": 95}, "method": "Plane-wave PAW calculations in our DFT code, on periodic amorphous cells of 52 to 72 metal atoms, which a learned potential quenched and r²SCAN relaxed. The other methods are single points there, and the nuclei are at rest. DD-PBE0 has 1/ε∞ of exact exchange, and HISS is a double range-separated hybrid. DD-RSH-CAM has Thomas and Fermi's range here, counting any filled outer d shells, which isn't fitted to ε(q) as the published method's is. In the gaps that share is 0.269 and that range 1.28 Å⁻¹, while for ε∞ DD-PBE0's share is 1.11 over r²SCAN's ε∞ of the cell. The structures are from the one k-point (¼, ¼, ¼), and the levels and masses from a 2×2×2 mesh that includes Γ. Permittivities are by perturbation theory, with the field on a shifted 2×2×2 mesh in r²SCAN, and at that one k-point in DD-PBE0, which lowered a hybrid's ε∞ by 1% in a cell of InGaZnO₄. The middle of the smooth cutoff is at 540 eV, or 510 in the hybrids and 570 in TASK, and the ageing's trials were at 330.", "film's_making": "The film is modelled by 6 cubic and periodic cells of 152 atoms, with no surface and no hydrogen of their own. They're fully oxidised (In at +3, Ga at +3, Sn at +4), so no cation dopes them, and they have no carriers. A learned potential cooled each from a melt, at 30 K/ps from 1,900 to 700 K, at no pressure. Its cations began mixed at random, and cells so small can't show whether they would separate. r²SCAN relaxed the cells to zero pressure, though a cube keeps a shear stress, mostly of 1 to 2 GPa, and aged them: it put a vacancy (neutral, and +2) or a proton at each O, or a hydride beside each metal atom, relaxed, undid that and relaxed again, and kept forms that were over 0.04 eV lower with no O–O or metal–metal bond. A wider search can still find lower ones. A sputtered or ALD film isn't made so, and its structure may differ.", "definitions": "The gap is from the highest filled level to the lowest empty one. The former is a localised tail state, so it isn't a Tauc gap. An edge's zero is the electrostatic potential within 0.5 Å of the O nuclei, less the free atom's, as a mean. It depends on the PAW datasets, so only changes between films in one method mean anything. Those aren't band offsets, since the zero moves with O's neighbours, as a core level does. The mass is the mean of three at the conduction band's minimum, with no carriers. The ions' part is harmonic and at fixed strain, and one soft mode can raise it greatly, so a film's is its cells' median. A metal atom is bonded to each O within 2.65 Å for In, 2.4 Å for Ga and 2.6 Å for Sn. The number of atoms that a state is spread over is the inverse of the sum of their shares' squares. Bragg strength is the mean of the three largest |⟨exp(ik·r)⟩|², and crystal-like atoms are counted by Steinhardt's q₆, each for the more ordered of the cations and the anions. A cell that passed 0.35 or 25% was dropped.", "known_errors": "The following tests are of the same methods in amorphous In–Ga–Zn oxides, and not in this film. In one cell of InGaZnO₄, Γ alone gave gaps within 0.05 eV (1.1%) of this mesh's in r²SCAN, TASK, HSE06, PBE0, DD-RSH-CAM and G₀W₀, and finer meshes raised r²SCAN's ε∞ by 0.4%. G₀W₀'s gap there, at Γ, was 21% wider from HSE06 than from r²SCAN. Before any ageing, eight cells of InGaZnO₄ that were three times as large had mean gaps at Γ 11 ± 4% narrower in r²SCAN and 7 ± 2% in HSE06 than eight of 168 atoms (with standard errors). So the gap isn't converged in size, probably since a larger cell holds a deeper tail state. In r²SCAN those cells were 1.3 ± 0.8% denser, and their mean bonds 0.1 to 0.2% longer. For ten cells drawn at random across the films, r²SCAN in VASP (at 600 eV, with its own PAW datasets) gave gaps at Γ 1.2 to 2.7% narrower than our DFT code's, and pressures of 0.8 to 1.1 GPa, which our DFT code's stiffnesses turn into 0.8 to 1.2% more volume. With harder datasets, at 750 eV and Γ alone, one of them had −0.6 GPa.", "lab_check": "Measured amorphous oxides with Sn, Si or Mg were compared with the nearest of our films, or with a mean of two. Films with W, Al, Hf or any other added cation weren't checked, nor were any masses, edges or permittivities. Four densities, of In–Si and In–Sn oxides, were 7.2% off in r²SCAN (root mean square), and their changes by 60% of the measured ones, which misses our bars of 5 and 50%. In–Si's three were 5 to 9% too high and In–Sn's 4% too low, but they were measured in different ways. With no bar set, ours were 16 and 21% denser than an ALD Sn–Zn oxide and SnO₂ from solution. The peaks of nine In–O, Sn–O and Zn–O bond lengths were 0.8% off (root mean square), within our bar of 2%. Against six measured gaps of oxides with Sn or Mg, HSE06's were 17 to 45% too narrow (31% on average), which misses our bar of 15%, r²SCAN's 63% and TASK's 36%, while DD-RSH-CAM's were on average 18% too wide. HISS's and DD-PBE0's were 12 and 15% off, either way (root mean squares). No method gave the changes from film to film better than guessing none, though the papers' ways of reading a gap differ by about as much as their films do. A measured gap is an extrapolated onset, which leaves out the tail states that set these.", "cell": 2, "structure_in_r²SCAN": {"cube's_side_Å": 12.5492, "positions_Å": ["In 9.171 4.674 8.922", "In 8.294 8.181 10.697", "In 2.881 2.872 7.934", "In 6.324 9.527 7.629", "In 4.987 10.478 3.918", "In 9.879 3.534 12.464", "In 4.526 1.946 12.164", "In 3.081 0.495 4.816", "In 4.516 11.276 10.532", "In 6.366 10.523 0.415", "In 2.769 2.643 2.584", "In 3.080 10.831 7.409", "In 0.101 1.659 1.223", "In 8.746 1.648 7.351", "In 9.391 12.414 0.179", "In 1.782 5.239 5.122", "In 0.422 4.843 0.287", "In 6.600 5.877 5.913", "In 11.480 12.376 4.325", "Ga 6.791 4.982 11.091", "Ga 0.175 11.918 6.935", "Ga 4.802 5.064 3.603", "Ga 1.213 8.087 6.329", "Ga 5.707 2.974 9.121", "Ga 8.346 11.176 3.101", "Ga 11.691 10.945 1.457", "Ga 0.747 2.160 5.354", "Ga 9.918 4.239 5.980", "Ga 8.836 5.747 3.065", "Ga 3.072 12.124 1.427", "Ga 5.365 7.923 10.546", "Ga 0.284 8.146 1.649", "Ga 9.459 1.800 2.927", "Ga 7.248 0.703 10.449", "Ga 3.710 5.753 8.135", "Ga 6.955 3.830 1.379", "Ga 11.720 7.593 11.385", "Ga 12.378 9.415 8.667", "Sn 2.050 6.852 10.551", "Sn 10.591 12.235 9.813", "Sn 9.290 8.582 1.258", "Sn 7.416 3.007 4.759", "Sn 11.578 7.255 4.402", "Sn 5.862 0.265 7.234", "Sn 11.858 4.189 3.165", "Sn 9.352 10.939 6.761", "Sn 1.277 10.209 11.516", "Sn 4.022 5.151 0.399", "Sn 3.537 8.843 0.857", "Sn 12.211 2.996 9.938", "Sn 1.719 0.309 9.929", "Sn 7.996 8.546 4.724", "Sn 6.074 0.737 2.334", "Sn 4.355 7.935 5.706", "Sn 12.410 6.006 8.189", "Sn 9.587 7.611 7.477", "Sn 1.644 10.129 3.907", "O 10.374 5.313 4.238", "O 11.229 8.181 2.601", "O 12.347 2.981 11.975", "O 3.377 9.404 4.692", "O 6.465 11.733 11.159", "O 6.699 6.799 11.193", "O 0.110 8.932 10.416", "O 7.565 1.690 3.280", "O 10.028 7.984 5.454", "O 9.650 12.531 3.418", "O 2.694 10.679 0.364", "O 11.230 11.067 5.979", "O 0.101 3.837 5.047", "O 10.397 3.917 10.453", "O 3.484 0.557 10.916", "O 1.585 11.399 5.576", "O 5.779 4.093 4.850", "O 9.325 1.899 1.046", "O 9.691 12.492 7.976", "O 7.295 11.283 7.096", "O 4.797 1.881 7.867", "O 0.334 6.013 3.448", "O 7.819 6.623 4.300", "O 8.069 4.103 2.866", "O 12.521 9.647 0.485", "O 5.970 2.019 10.696", "O 5.074 6.561 7.156", "O 4.253 4.168 8.994", "O 2.584 7.093 5.716", "O 9.026 6.786 9.258", "O 3.966 6.958 1.086", "O 6.170 2.226 0.998", "O 11.028 4.617 1.331", "O 3.981 6.905 9.904", "O 5.012 9.736 1.890", "O 11.431 0.082 0.851", "O 1.904 8.771 2.301", "O 9.043 0.918 10.837", "O 1.735 12.410 7.966", "O 7.665 7.799 6.723", "O 9.456 2.688 4.893", "O 10.372 5.666 7.273", "O 2.701 4.686 6.917", "O 9.376 9.504 8.096", "O 2.361 1.965 6.171", "O 8.034 4.422 6.242", "O 7.121 1.463 6.057", "O 4.275 9.112 7.346", "O 9.919 10.490 1.547", "O 12.501 6.212 10.356", "O 8.731 10.421 4.939", "O 0.478 12.013 11.214", "O 3.067 4.490 3.618", "O 11.908 11.152 8.577", "O 0.876 3.600 1.946", "O 8.030 9.271 2.819", "O 5.192 4.352 11.633", "O 11.334 2.183 2.994", "O 12.110 0.932 5.995", "O 4.410 1.448 3.355", "O 1.657 2.317 9.632", "O 5.130 6.661 4.401", "O 4.848 9.344 11.710", "O 0.403 8.762 4.794", "O 11.536 7.859 8.172", "O 7.178 1.145 8.643", "O 7.936 4.349 12.426", "O 4.503 11.963 5.903", "O 2.245 5.339 11.844", "O 7.836 9.158 12.511", "O 3.056 11.493 3.182", "O 6.059 9.126 5.212", "O 0.089 6.911 0.326", "O 0.075 4.086 8.360", "O 9.974 3.193 7.627", "O 4.922 11.456 8.483", "O 5.469 4.858 1.896", "O 10.084 11.022 11.220", "O 1.837 6.592 8.566", "O 11.846 1.146 9.465", "O 4.818 12.491 0.895", "O 1.433 1.447 3.776", "O 10.057 7.982 11.883", "O 8.941 6.701 1.584", "O 3.367 3.302 0.710", "O 2.535 10.745 9.956", "O 1.321 9.396 7.564", "O 2.070 1.038 1.144", "O 2.241 8.386 11.807", "O 0.070 11.161 3.056", "O 7.176 4.221 9.414", "O 0.130 6.524 6.191", "O 6.604 8.893 9.557", "O 7.651 11.982 1.362", "O 6.527 11.753 3.594"], "greatest_shear_stress_from_being_held_cubic_GPa": 1.4}, "network_in_r²SCAN": {"percent_of_atoms_by_their_number_of_bonds": {"In": {"4": 11, "5": 37, "6": 47, "7": 5}, "Ga": {"4": 68, "5": 26, "6": 5}, "Sn": {"5": 32, "6": 68}, "O": {"2": 7, "3": 75, "4": 18}}, "bonds'_quartiles_Å": {"In–O": [2.097, 2.149, 2.238], "Ga–O": [1.834, 1.865, 1.925], "Sn–O": [2.012, 2.068, 2.106]}, "percent_of_linked_polyhedra_that_share": {"a corner": 77, "an edge": 23, "a face": 0}, "radius_of_a_cell's_widest_void_to_the_nuclei_Å": 2.6, "Bragg_strength": 0.26, "percent_of_crystal-like_atoms": 1, "mean_Bader_charges_e": {"In": 1.96, "Ga": 1.96, "Sn": 2.55, "O": -1.29}}, "edge_states_in_HSE06": {"highest_filled": {"atoms_that_it_is_spread_over": 7, "percent_on": {"In": 4, "Ga": 2, "Sn": 1, "O": 94}}, "lowest_empty": {"atoms_that_it_is_spread_over": 131, "percent_on": {"In": 18, "Ga": 10, "Sn": 17, "O": 55}}}, "warnings_on_these_values": ["permittivities: soft_polar_mode", "DD-PBE0's ε∞: coarse_field_mesh"], "values": {"gap, in eV": {"r²SCAN": 1.44, "TASK": 2.36, "HSE06": 2.44, "HISS": 3.37, "DD-PBE0": 3.32, "DD-RSH-CAM": 4.01}, "valence edge against a reference at the O atoms, in eV": {"r²SCAN": -10.28, "TASK": -10.79, "HSE06": -11.01, "HISS": -12.02, "DD-PBE0": -11.55, "DD-RSH-CAM": -12.24}, "conduction edge against a reference at the O atoms, in eV": {"r²SCAN": -8.84, "TASK": -8.44, "HSE06": -8.57, "HISS": -8.65, "DD-PBE0": -8.23, "DD-RSH-CAM": -8.23}, "electron's effective mass, in m₀": {"r²SCAN": 0.239, "TASK": 0.29, "HSE06": 0.256}, "optical permittivity ε∞": {"r²SCAN": 4.04, "DD-PBE0": 3.66}, "ions' part of the static permittivity": {"r²SCAN": 9.9}, "density, in g/cm³": {"r²SCAN": 6.12}, "mean In–O bond, in Å": {"r²SCAN": 2.188}, "mean Ga–O bond, in Å": {"r²SCAN": 1.899}, "mean Sn–O bond, in Å": {"r²SCAN": 2.071}, "mean number of bonds of In": {"r²SCAN": 5.47}, "mean number of bonds of Ga": {"r²SCAN": 4.37}, "mean number of bonds of Sn": {"r²SCAN": 5.68}, "mean number of bonds of O": {"r²SCAN": 3.11}}, "ageing_in_r²SCAN": {"trials": 559, "distinct_lower_forms_found,_summed_over_their_rounds": 1, "lower_forms_taken": 1, "each_cell's_fall_in_energy_eV": [0.16], "like_trials_afterwards_at_random_sites": 24, "falls_of_over_0.04_eV_in_those": []}, "note_on_the_runs": "A run of the ageing, or of its test, holds up to about 50 relaxations, of which only the longest gives the steps and atoms below. A figure in a warning there is one run's.", "run_times": ["anneals by molecular dynamics, and relaxations with a learned potential, and not DFT, 3 runs (152 atoms): 97 to 935 s each on one shared H100.", "r²SCAN relaxation of the atoms and the volume, in our DFT code, 2 runs (152 atoms): 40 to 54 s each on 16 vCPUs (AMD EPYC, Intel Xeon).", "rough r²SCAN relaxations that age the cell, in our DFT code, 187 runs (151 to 153 atoms): 197 to 3,266 s each on 8 vCPUs (AMD EPYC, Intel Xeon).", "r²SCAN relaxations of the ageing's lower forms, in our DFT code (152 atoms): 70 s on 16 vCPUs (Intel Xeon).", "permittivities by perturbation theory, in r²SCAN and then DD-PBE0, in our DFT code (152 atoms): 109 s on one H100.", "single points in r²SCAN, TASK, HSE06, HISS, DD-PBE0, DD-RSH-CAM, with the search for lower states, in our DFT code (152 atoms): 11,323 s on 32 vCPUs (Intel Xeon).", "effective masses by perturbation theory, in r²SCAN, TASK and HSE06, in our DFT code (152 atoms): 648 s on 32 vCPUs (Intel Xeon).", "r²SCAN relaxations that test the cell's ageing, in our DFT code (153 atoms): 1,925 s on 16 vCPUs (AMD EPYC)."]}